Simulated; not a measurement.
{"formula": "Y5PtSe4", "space_group": "I4/mmm", "property": "plasma frequency and Fermi velocity", "method": {"name": "r²SCAN", "program": "The DFT code and BoltzTraP2 26.3.1", "known_error": "In our tests on 28 metals, its plasma frequencies missed the measured ones by 13% in the median and were mostly too high, most of all in the magnets Fe and FeSn, at 1.7 and 2.6 times the measured."}, "notes": ["BoltzTraP2 interpolated the bands from 1380 irreducible k-points. The sums over the Fermi surface are at 300 K, without spin–orbit coupling. The plasma frequency is Drude's, unscreened. All electrons are taken to have one mean free path λ, which isn't calculated. Correlations that make electrons heavier are left out."], "structure": {"cell": {"a": 4.058, "c": 29.391}, "sites": [["Y", "2a", 0, 0, 0], ["Y", "4e", 0, 0, 0.2048], ["Y", "4e", 0, 0, 0.4045], ["Pt", "2b", 0, 0, 0.5], ["Se", "4e", 0, 0, 0.1053], ["Se", "4e", 0, 0, 0.3036]], "relaxed_in": "r²SCAN", "starting_structure": "a calculated one from the Alexandria database"}, "values": {"plasma_frequency_eV": 3.66, "rms_fermi_velocity_1e5_m_per_s": 4.78, "resistivity_times_mean_free_path_1e-16_ohm_m2": 19.6, "lowest_plasma_frequency_eV": 2.73, "highest_plasma_frequency_eV": 4.04, "resistivity_times_mean_free_path_along_best_axis_1e-16_ohm_m2": 18.1, "resistivity_times_mean_free_path_along_worst_axis_1e-16_ohm_m2": 23.6}, "ground_state": {"method": "r²SCAN", "program": "dft", "energy_above_hull_meV_per_atom": 56, "magnetic_order": "none"}, "notes_on_the_results": {"notes": ["The plasma frequency is 4.04 eV in the ab plane and 2.73 along c, with a root mean square of 3.66. On their own k-mesh, these sums have 0.54 states per eV and atom at the Fermi level.", "The resistivity times λ is 18.1 × 10⁻¹⁶ Ω m² in the ab plane and 23.6 along c, with a harmonic mean of 19.6."]}, "run_times": {"this_property": ["r²SCAN single point with band energies (10 atoms, 200 k-points, bands at 40 k-points): 22 s on 4 vCPUs (AMD EPYC).", "r²SCAN single point with band energies, 8 runs (10 atoms, 200 k-points): from 12 s (bands at 106 k-points) to 65 s (bands at 1,380 k-points) on 16 vCPUs (AMD EPYC), summing to 3.6 min.", "BoltzTraP2, band interpolation and Boltzmann transport, 5 runs (10 atoms, 6 bands): from 3 s (40 irreducible k-points) to 18 s (1,380 irreducible k-points) on 4 vCPUs (Intel Xeon), summing to 40 s.", "Together these used 61 vCPU-minutes."]}}